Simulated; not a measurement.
{"property": "core-level binding energies and their shifts (XPS)", "surface": "Si(100)-(2×1), with one Cl on each dimer atom", "species": "AlMeCl2 (dichloro(methyl)aluminium), after a reaction on the surface. It is split into AlCl3 (with Cl from the slab, with no bond to the surface) and CH3 (bonded to the surface's Si). Within the adsorbate 1 Al–C bond opened. Within the slab 1 Si–Cl bond opened.", "structure_from": "r²SCAN+rVV10 in our DFT code relaxed it, after a search with a learned potential. That search was for the whole adsorbate and met this product on the way, so other products may lie lower, and the barrier to it wasn't calculated. In that functional it lies at -1.06 eV from the clean slab and the free adsorbate.", "series": ["Core levels of the products of the adsorption of the methylaluminium chlorides on Si(100)-(2×1), with one Cl on each dimer atom, changing the number of Cl", "Core levels of the products of the adsorption of compounds of Al on Si(100)-(2×1), with one Cl on each dimer atom, changing the ligands", "Core levels of the products of the adsorption of AlMeCl2 on Si(100), changing how the surface is ended"], "slab": "The slab was cut from the bulk crystal, with 7 atomic layers and an H-capped back. The lowest 2 layers and their H are held. Here its cell has 56 Si, 19 H, 10 Cl, Al and C in all, on 1.18 nm², which makes 0.85 of the added species per nm².", "definition": "A binding energy is the energy that takes one electron out of that atom's core shell, with the other electrons relaxed and the nuclei held, as in the main line of an X-ray photoelectron spectrum (XPS). It counts from the clean face's vacuum level, with the substrate's own lines held where they are on the clean face, as spectra are aligned in practice. A measured spectrum counts from the sample's Fermi level, and so lies several eV lower, so it's the distances between the lines here, the substrate's included, that compare with one. A shift is this line less the other, so that a positive one is a higher binding energy. Its initial-state part is the change in the depth of the shell's Kohn–Sham level without a hole, and its final-state part is the rest, which is negative where the hole is better screened. Satellites, multiplets and vibrations are left out.", "method": "Plane-wave PAW DFT in VASP 6.6.1, in r²SCAN, HSE06 and PBEsol, all on that one structure, with a cutoff of 450 eV, real-space projectors, Gaussian smearing of 0.05 eV, a shifted 2×2 mesh, and the Coulomb kernel cut off across the vacuum. The PAW files are Si_GW, H, Cl_GW, Al_GW and C. Each energy is the difference of two self-consistent total energies, with and without the hole (ΔSCF). The hole is spherical and has no spin, and the rest of the core is frozen. The runs have no spin. The electron leaves the slab. Our own classical correction turns the thin slab, with a hole in every cell, into a thick solid with one hole. It treats the hole as a charge in a layered dielectric (after Komsa and Pasquarello, Phys. Rev. Lett. 110, 095505, 2013), whose permittivity is the slab's own answer to a field in r²SCAN. With a hole the bands' fillings are held, with few or no empty bands, so VASP's warnings of too few bands and of their order are expected. The energy is minimised until a step gains under 3 meV, or for at most 16 steps (twice, if those still gain over 30), in PBEsol from the ground state's orbitals, and then in each other functional from the last one's. That aims at the state which grows out of the ground state, though where the hole pulls an empty level down, electrons can drift into it. HSE06 took one point of that mesh, plus r²SCAN's change from there to the whole mesh. Charges are Bader's, from critic2, and count the hole's own. They're only a rough guide to a shift, since a hole makes its atom's basin swell, and the border between two atoms of one element moves easily. So a species' gain of Bader electrons overstates what the hole draws from the slab, most of all where its atom is bonded to the surface. A bond here is a distance within about 0.4 Å of the sum of two covalent radii. For H that is 0.3 Å, so a line's fragment may be named without an H that bridges to the surface.", "scale": "The calculation gives only differences, so each functional is made to match one measured line of each element, which no shift depends on: Al 2p3/2 at 72.7 eV from the Fermi level in aluminium (as given by Preobrajenski et al., 2021), with HSE06 made to match r²SCAN on AlCl3 gas instead; C 1s at 290.84 eV in CH4 gas (as given by Wang and Chong, 2025); Cl 2p3/2 at 207.39 eV in HCl gas (as given by Beach, 1985); Si 2p3/2 at 107.1 eV in SiH4 gas (our estimate from the 107.3 eV that Ozaki et al., 2016 give for Si 2p, which we take for the doublet's centre). ", "known_errors": "Our lab check was on bare and ended faces of Si, Ge, diamond and SiC, small organic molecules on Si and Ge, and bare III–V faces. r²SCAN missed 31 measured shifts between two lines of one element in one sample by 0.12 eV on average, or 25% of their mean size (HSE06 by 0.12 eV and PBEsol by 0.14 eV), and by 0.6 at most, and had the right sign in 24 of the 25 of 0.2 eV or more. It missed 6 distances between lines of unlike elements by 0.17 eV on average, or 0.06% (HSE06 by 0.16 eV and PBEsol by 0.24 eV), and by 0.3 at most. In a change of those from one species or surface to another it missed by 0.23 eV, or 25% of the changes' mean size. That met our own marks. It had no case like this one, with such a species on this sort of substrate, so these values' errors may be larger. The scale of Al is set in a metallic crystal, and carries over to other materials less well. On such scales r²SCAN's binding energies of gases were off from measurements by -0.1 to +0.1 eV for Sn, -1.2 to -0.3 eV for Ti, -1.1 to -0.3 eV for Cr, +0.3 to +0.4 eV for Fe and +0.2 to +0.9 eV for Co (at most 0.3%), and no other element was tested. A distance between such a line and another element's has that error too, and shifts between like compounds should be surer. On the molecules by which we chose the PAW files, r²SCAN's shifts differed on average from those of all-electron PySCF, whose whole core relaxes, by 0.15 eV for Al (6%; 6 molecules; 0.09 eV in the final-state part alone), 0.05 eV for C (1%; 10 molecules; 0.03 eV in the final-state part alone), 0.09 eV for Cl (3%; 7 molecules; 0.03 eV in the final-state part alone) and 0.18 eV for Si (7%; 6 molecules; 0.11 eV in the final-state part alone). In tests on a few insulators and semiconductors, a line moved by 0.03 eV on average and 0.16 at most with the holes twice as far apart, at the same coverage (21 holes, in PBEsol); by 0.03 eV on average and 0.10 at most with a thicker slab (9 holes, in PBEsol); by 0.01 eV on average and 0.08 at most with a finer k-mesh (15 holes, in PBEsol); by 0.03 eV on average and 0.13 at most with a cutoff of 600 eV and exact projectors (9 holes, in r²SCAN). No shift of a surface species from a free molecule was checked against measurements, and such a one also has the error of the face's vacuum level. The lines are for this coverage, and include the field of the species in the other cells. In three PBEsol tests outside metals, a quarter of the coverage moved a line by 0.14 to 0.37 eV, or 14 to 27% of the species' change to the vacuum level. A line also depends on its structure: bonds 0.02 Å shorter moved one molecule's Hf 4f by 0.22 eV.", "substrate": {"about": "Its own lines are of a hole on one atom near the clean slab's middle, which is only 6 Å under its outermost atoms, moved by their initial-state shifts to the mean of that element's atoms there.", "binding_energy_eV": {"Si 2p3/2": {"r²SCAN": 104.93, "HSE06": 105.07, "PBEsol": 105.01}}, "standard_deviation_of_those_atoms'_levels_in_r²SCAN_eV": {"Si": 0.14}, "electronic_permittivity_in_the_slab's_middle_in_r²SCAN": 11.4, "change_of_the_vacuum_level_from_the_clean_face's_in_r²SCAN_eV": 0.22}, "lines": [{"line": "Al 2p3/2", "atom": "Al1", "which_is": "Al in AlCl2, bonded to 2 Cl, and to Cl of the surface", "atoms_like_it_with_itself": 1, "bond_lengths_ang": {"Cl": [2.08, 2.08], "surface Cl": [2.08]}, "height_over_the_clean_face's_outermost_heavy_atom_ang": 2.6, "binding_energy_eV": {"r²SCAN": 81.09, "HSE06": 81.13, "PBEsol": 80.79}, "shifts": [{"from": "free AlMeCl2's Al bonded to C and 2 Cl", "eV": {"r²SCAN": -0.45, "HSE06": -0.41, "PBEsol": -0.6}, "initial-state_part_in_r²SCAN_eV": 0.96, "final-state_part_in_r²SCAN_eV": -1.41}], "in_r²SCAN": {"bader_charge_without_and_with_the_hole_e": [2.36, 2.45], "species'_gain_of_bader_electrons_with_the_hole": 0.38, "correction_for_the_hole's_images_already_included_eV": 3.36}}, {"line": "C 1s", "atom": "C2", "which_is": "C in CH3, bonded to 3 H, and to Si of the surface", "atoms_like_it_with_itself": 1, "bond_lengths_ang": {"H": [1.09, 1.09, 1.09], "surface Si": [1.9]}, "height_over_the_clean_face's_outermost_heavy_atom_ang": -0.1, "binding_energy_eV": {"r²SCAN": 289.64, "HSE06": 289.7, "PBEsol": 289.59}, "shifts": [{"from": "free AlMeCl2's C bonded to 3 H and Al", "eV": {"r²SCAN": -0.73, "HSE06": -0.72, "PBEsol": -0.88}, "initial-state_part_in_r²SCAN_eV": 1.39, "final-state_part_in_r²SCAN_eV": -2.12}], "in_r²SCAN": {"bader_charge_without_and_with_the_hole_e": [-0.81, -1.48], "species'_gain_of_bader_electrons_with_the_hole": 0.3, "correction_for_the_hole's_images_already_included_eV": 2.87}}, {"line": "Cl 2p3/2", "atom": "Cl3", "which_is": "Cl in AlCl2, bonded to Al", "atoms_like_it_with_itself": 2, "bond_lengths_ang": {"Al": [2.08]}, "height_over_the_clean_face's_outermost_heavy_atom_ang": 3.2, "binding_energy_eV": {"r²SCAN": 204.94, "HSE06": 204.96, "PBEsol": 204.91}, "shifts": [{"from": "free AlMeCl2's Cl bonded to Al", "eV": {"r²SCAN": -0.96, "HSE06": -0.92, "PBEsol": -0.99}, "initial-state_part_in_r²SCAN_eV": 0.19, "final-state_part_in_r²SCAN_eV": -1.15}], "in_r²SCAN": {"bader_charge_without_and_with_the_hole_e": [-0.79, 0.04], "species'_gain_of_bader_electrons_with_the_hole": 0.17, "correction_for_the_hole's_images_already_included_eV": 3.48}}, {"line": "Si 2p3/2", "atom": "Si4", "which_is": "surface Si bonded to 3 Si, and to C of the species", "atoms_like_it_with_itself": 1, "bond_lengths_ang": {"Si": [2.36, 2.36, 2.41], "species C": [1.9]}, "height_over_the_clean_face's_outermost_heavy_atom_ang": -1.9, "binding_energy_eV": {"r²SCAN": 105.21, "HSE06": 105.35, "PBEsol": 105.26}, "shifts": [{"from": "the substrate's own line", "eV": {"r²SCAN": 0.29, "HSE06": 0.28, "PBEsol": 0.25}, "initial-state_part_in_r²SCAN_eV": 0.1, "final-state_part_in_r²SCAN_eV": 0.19}], "in_r²SCAN": {"bader_charge_without_and_with_the_hole_e": [0.77, -0.66], "correction_for_the_hole's_images_already_included_eV": 2.61}}, {"line": "Cl 2p3/2", "atom": "Cl5", "which_is": "surface Cl bonded to Al of the species", "atoms_like_it_with_itself": 1, "bond_lengths_ang": {"species Al": [2.08]}, "height_over_the_clean_face's_outermost_heavy_atom_ang": 2.5, "binding_energy_eV": {"r²SCAN": 204.85, "HSE06": 204.86, "PBEsol": 204.82}, "in_r²SCAN": {"bader_charge_without_and_with_the_hole_e": [-0.79, 0.03], "correction_for_the_hole's_images_already_included_eV": 3.38}}], "agreement_of_the_functionals": {"shifts_whose_sign_they_agree_on": 4, "shifts_whose_sign_they_disagree_on": 0, "their_mean_span": "0.12 eV, or 19% of the shifts' mean size"}, "clean_face's_top_atoms'_binding_energies_in_r²SCAN_eV": ["Cl bonded to Si, 0.0 Å deep: 204.56", "Si bonded to Cl and 3 Si, 1.9 Å deep: 105.80", "Si bonded to 4 Si, 3.2 Å deep: 104.85"], "structure": {"about": "In Å, with z along the outward normal. The atoms with lines are numbered, and the rest of the species and the slab's nearest atoms follow.", "cell_ang": [[10.872, 0.0, 0.0], [0.0, 10.872, 0.0], [0.0, 0.0, 25.0]], "atoms": ["Al1 0.00 0.00 0.00", "C2 -0.50 0.50 -2.66", "Cl3 -1.39 1.39 0.66", "Si4 -0.93 0.93 -4.46", "Cl5 -0.51 -2.01 -0.07", "H -0.14 1.42 -2.18", "H -1.42 0.14 -2.18", "H 0.27 -0.27 -2.65", "Cl 2.01 0.51 -0.07", "Si -1.85 -0.84 -5.71", "Si 0.85 1.86 -5.71", "Si -2.63 2.64 -4.50", "Cl 2.29 -2.28 -2.57", "Cl -3.14 -2.24 -2.57", "Cl 2.25 3.14 -2.56", "Cl -3.11 3.12 -2.55", "Si -3.15 0.44 -7.19", "Si -0.43 3.15 -7.19"]}, "run_times": ["the ground state of a slab in VASP, in PBEsol and then r²SCAN, with its answer to a field (87 atoms): 889 s on 16 vCPUs (Intel Xeon).", "the ground state of a slab in VASP, in PBEsol and then r²SCAN and then HSE06 (87 atoms): 1,330 s on 16 vCPUs (AMD EPYC).", "a core hole of a slab in VASP, in PBEsol and then r²SCAN, 5 runs (87 atoms): 254 to 346 s each on 16 vCPUs (AMD EPYC, Intel Xeon).", "a core hole of a slab in VASP, in PBEsol and then r²SCAN and then HSE06, 5 runs (87 atoms): 361 to 446 s each on 16 vCPUs (AMD EPYC, Intel Xeon)."]}